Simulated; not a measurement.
{"formula": "CaAu2F12", "space_group": "P-4m2", "property": "spin–orbit splittings at the band edges", "method": {"name": "r²SCAN with spin–orbit coupling", "program": "dft", "known_error": "In our tests on 11 semiconductors with no atom heavier than tellurium, r²SCAN's split-off energies were typically 5% under the measured ones (in Carrier and Wei, arXiv:cond-mat/0403409), while its gaps are usually too narrow, and its spin splittings have had only one test against measurement (Sakano et al., arXiv:1205.3005)."}, "notes": ["The bands, and so the gap, were made self-consistent with spin–orbit coupling, with no atom moved.", "Coordinates of k are in the reciprocal axes of the conventional cell.", "The remaining notes are on the crystal's structure and ground state.", "A real form can lie above another if it is made at high pressure or temperature. DFT can also misrank two forms, as r²SCAN puts rutile above anatase, and hcp Co above bcc.", "In our tests on compounds of Rh, Ir, Pd, Pt or Au with oxygen or a halogen, the gap in r²SCAN+rVV10 was typically 30 to 50% narrower than HSE06's, which may itself be too wide."], "values": {"r²SCAN_gap_without_the_coupling_eV": 2.18, "r²SCAN_gap_with_the_coupling_eV": 2.09, "valence_top_at": "near k = (0.01, 0.01, 0)", "conduction_bottom_at": "M", "valence_spin_splitting_meV": 1, "valence_spin_splitting_coefficient_α_eV_Å": "under 0.05", "conduction_spin_splitting_meV": 0, "conduction_spin_splitting_coefficient_α_eV_Å": "under 0.05"}, "structure": {"cell": {"a": 6.014, "c": 6.466}, "sites": [["Ca", "1a", 0, 0, 0], ["Au", "2g", 0, 0.5, 0.2391], ["F", "2g", 0, 0.5, 0.5315], ["F", "2g", 0, 0.5, 0.9435], ["F", "8l", 0.2066, 0.2579, 0.2282]], "relaxed_in": "r²SCAN+rVV10", "starting_structure": "a calculated one from the Materials Project"}, "ground_state": {"method": "r²SCAN+rVV10", "program": "dft", "energy_above_hull_meV_per_atom": 34, "magnetic_order": "none"}, "notes_on_the_results": {"notes": ["Without the coupling, neither edge is a threefold level that lies clear of the other bands, so no split-off energy is given.", "Spins at the valence edge: the band's two branches lie within 1 meV of each other. Near Γ they have no splitting that is linear in k, or one with a coefficient under 0.05 eV Å.", "Spins at the conduction edge: the band's two branches lie within 1 meV of each other. Near M they have no splitting that is linear in k, or one with a coefficient under 0.05 eV Å.", "The remaining notes are on the crystal's structure and ground state.", "The crystal lies 34 meV per atom above another structure of this formula, one built by analogy in space group C2."]}, "run_times": {"this_property": ["r²SCAN single point, 2 runs (15 atoms): 5 s (36 k-points) and 9 s (144 k-points) on 4 vCPUs (AMD EPYC).", "r²SCAN single point with band energies, 2 runs (15 atoms, 36 k-points): 10 s (bands at 27 k-points) and 16 s (bands at 54 k-points) on 4 vCPUs (AMD EPYC).", "r²SCAN+SOC single point with band energies (15 atoms, 36 k-points, with a search for the band edges): 3.1 min on 16 vCPUs (AMD EPYC).", "Together these used 52 vCPU-minutes."]}}